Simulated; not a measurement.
{"formula": "NdTe2", "space_group": "P4/nmm", "property": "relaxed structure and ground state", "method": {"name": "r²SCAN", "program": "VASP 6.6.1", "in_general": "The crystal is relaxed with density functional theory in VASP, a plane-wave PAW code, using r²SCAN, a meta-GGA functional, with spin. DFT starts from a learned potential's guess (PET-MAD or PET-OMat) where that lies near the starting structure, and from the starting structure too where the guess goes far. A few collinear magnetic orders are tried wherever a moment survives, and the relaxation keeps the starting symmetry unless such an order lowers it. All this is at 0 K, for perfectly ordered crystals, without zero-point energy, spin–orbit coupling, a Hubbard U or long-range dispersion forces. VASP gives the energies, forces and stresses, and our own optimiser moves the atoms and the cell, with the stress corrected for the finite cutoff.", "caveats": ["Holding 4f in the core leaves false steps in formation energy. Beyond La's own error against measurement, our sesquioxides in plain r²SCAN are bound too weakly by 0.4 eV for each Pr, 0.2 for Nd and 0.1 for Sm, Gd or Lu, and too strongly by 0.1 for Tb to Er and 0.25 for Tm.", "The steps are smaller in halides and alloys. The energy above competing phases mostly cancels these steps. A frozen 4f shell overstates the lanthanides' contraction. In our r²SCAN tests against measured cells, insulators' volumes were typically 2% too large with Pr or Nd and 1 to 2% too small with Dy to Tm, against 0.5% too large with Y, La or Lu.", "Our PAW files hold the 4f electrons of Nd in the core, as those of a trivalent ion, so its 4f moments and levels are left out unless a method treats that shell by name."]}, "notes": ["Nd is calculated as trivalent, with its 4f electrons held in the core, so their moment and levels are left out.", "Holding 4f in the core leaves false steps in formation energy. Beyond La's own error against measurement, our sesquioxides in plain r²SCAN are bound too weakly by 0.4 eV for each Pr, 0.2 for Nd and 0.1 for Sm, Gd or Lu, and too strongly by 0.1 for Tb to Er and 0.25 for Tm. The steps are smaller in halides and alloys. The energy above competing phases mostly cancels these steps. A frozen 4f shell overstates the lanthanides' contraction. In our r²SCAN tests against measured cells, insulators' volumes were typically 2% too large with Pr or Nd and 1 to 2% too small with Dy to Tm, against 0.5% too large with Y, La or Lu."], "values": {"volume_Å3_per_atom": 31.12, "density_g_per_cm3": 7.1, "formation_energy_eV_per_atom": -1.473, "band_gap_eV": 0.0, "magnetic_order_without_4f_moments": "none"}, "structure": {"origin_choice": 2, "cell": {"a": 4.518, "c": 9.147}, "sites": [["Nd", "2c", 0.25, 0.25, 0.2715], ["Te", "2a", 0.75, 0.25, 0], ["Te", "2c", 0.25, 0.25, 0.6304]], "relaxed_in": "r²SCAN", "starting_structure": "a calculated one from the Materials Project", "before_relaxation": {"space_group": "P4/nmm", "origin_choice": 2, "cell": {"a": 4.514, "c": 9.171}, "sites": [["Nd", "2c", 0.25, 0.25, 0.2721], ["Te", "2a", 0.75, 0.25, 0], ["Te", "2c", 0.25, 0.25, 0.6297]]}}, "notes_on_the_results": {"notes": ["Relaxed NdTe₂: space group P4/nmm, 6 atoms in the primitive cell, 31.12 Å³ per atom, 7.10 g/cm³", "Neighbours: Nd has 9 Te (1 at 3.28, 4 at 3.32 and 4 at 3.36 Å). Te1 has 4 Te at 3.19 Å and 4 Nd at 3.36 Å. Te2 has 5 Nd (1 at 3.28 and 4 at 3.32 Å).", "Formation energy: −1.473 eV per atom, from double hcp Nd (space group P6_3/mmc) and trigonal Te (space group P3_121).", "Magnetism: no moments. No lower state came from starting with parallel spins. Nd's 4f moment is left out, since its 4f electrons are held in the core.", "Band gap (r²SCAN): none, so it is a metal. The density of states at the Fermi level, averaged over about 0.1 eV, is 0.18 per eV per atom."]}, "run_times": {"this_calculation": ["The learned potential PET-OMat, first guess at the structure, which DFT may not use (6 atoms): 10 s on 4 vCPUs (AMD EPYC).", "VASP, r²SCAN single point, 4 runs (6 atoms): from 50 s (128 k-points, light settings) to 2.2 min (128 k-points, spin-polarised, light settings) on 4 vCPUs (AMD EPYC), summing to 5.7 min.", "The learned potential PET-OMat, finite-difference Hessian to precondition DFT's relaxation (6 atoms): 9 s on 4 vCPUs (Intel Xeon).", "VASP, r²SCAN relaxation (6 atoms, 128 k-points, 3 steps): 3.3 min on 4 vCPUs (AMD EPYC).", "VASP, r²SCAN single point with band energies (6 atoms, 216 k-points, bands at 72 k-points): 3.2 min on 4 vCPUs (AMD EPYC).", "Together these used 50 vCPU-minutes."]}}